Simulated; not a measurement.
{"formula": "La3PtAu2", "space_group": "Immm", "property": "orbital make-up of the electronic states", "method": {"name": "r²SCAN, with Löwdin's projections of the states", "program": "our DFT code", "known_error": "In our tests on 61 crystals, our DFT code and VASP agreed within 0.05 eV on a centre and 1 point on a share nine times in ten, but another choice of orbitals often changes a share by 10 to 60% of itself, and typically moves a centre by 0.1 eV, or by 0.3 for an early metal's d and 0.7 for a metal's p."}, "notes": ["Our DFT code projects the states on free atoms' orbitals, made orthogonal by Löwdin's method, and our own script averages over energy, so counts and shares are approximate.", "A shell's centre is the mean energy of the middle 80% of its filled states, over all its element's atoms, and its marks are the means around their 10% and 90% points. Its count includes its share of the bonds, so a formally empty shell has one too.", "Energies are from the Fermi level, and states are counted down to −12 eV, or −17 for La 5d. A shell may have gaps between its marks, so its centre is a mean and needn't be a level. Weight in a distant band can pull a mark far out, and the centre too.", "Densities of states are of both spins, and are converged to about 5%, except beside narrow peaks and in dips. Those at the Fermi level are averaged over about 0.1 eV, so beside a steep edge they take in its tail.", "The rest of the states lies in shells that aren't named, such as most elements' outer s, or in no orbital, as between the atoms. Most metals' empty p shells aren't projected on, so their neighbours' counts and shares take in part of that weight.", "The d shell of La is wide enough to take in part of the neighbours' states, so its weight in the filled states and at the Fermi level can be too high.", "The f shell of La is empty in the free atom, so its count is mixed in from other states, and its weight in the filled states and at the Fermi level depends much on the projection.", "These states are calculated without spin–orbit coupling, which would split Au 5d and Pt 5d."], "structure": {"cell": {"a": 4.253, "b": 6.125, "c": 13.405}, "sites": [["La", "2a", 0, 0, 0], ["La", "4i", 0, 0, 0.3464], ["Pt", "2d", 0.5, 0, 0.5], ["Au", "4j", 0.5, 0, 0.1716]], "relaxed_in": "r²SCAN", "starting_structure": "a calculated one from the Alexandria database"}, "values": {"filled_shells": {"La 5d": {"electrons_per_atom": 2.0, "centre_eV": -2.71, "lower_mark_eV": -5.4, "upper_mark_eV": -0.3}, "La 4f": {"electrons_per_atom": 0.2, "centre_eV": -2.54, "lower_mark_eV": -5.1, "upper_mark_eV": -0.2}, "Pt 5d": {"electrons_per_atom": 8.9, "centre_eV": -3.81, "lower_mark_eV": -4.2, "upper_mark_eV": -3.5}, "Au 5d": {"electrons_per_atom": 9.5, "centre_eV": -5.3, "lower_mark_eV": -5.6, "upper_mark_eV": -5.0}}, "states_at_the_fermi_level_per_eV_per_atom": 0.61, "mean_states_per_eV_per_atom_in_ranges_from_the_fermi_level": {"−1.5 to 0 eV": 0.5, "−0.3 to 0 eV": 0.52, "0 to 0.3 eV": 0.94, "0 to 1.5 eV": 1.41}, "shares_at_the_fermi_level_percent": {"La 5d": 64, "La 4f": 7, "Au 5d": 2, "Pt 5d": 1, "the rest": 26}, "states_at_the_fermi_level_per_eV_per_atom_of_its_element": {"La 5d": 0.79, "La 4f": 0.085, "Pt 5d": 0.044, "Au 5d": 0.03}}, "ground_state": {"method": "r²SCAN", "program": "our DFT code", "energy_above_hull_meV_per_atom": 67, "magnetic_order": "none"}, "notes_on_the_results": {"notes": ["Within 1.5 eV of the Fermi level the density of states, per eV and atom and averaged over about 0.1 eV, is highest (2.13) at +0.50 eV. It stays above half of that from +0.18 to +1.43 eV. Within 1.5 eV of the Fermi level it is lowest (0.24) at the lower end of that range."]}, "run_times": {"this_property": ["Our DFT code, r²SCAN single point with density of states (6 atoms, 9×9×9 k-mesh, 16×16×16 k-mesh for the density of states): 51 s on 16 vCPUs (Intel Xeon)."]}}